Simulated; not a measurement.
{"subject": "Diffusion of Si in place of Hf, with one Hf vacancy, at charge -4, along the (101) twin boundary of HfO2 (monoclinic)", "series": ["Vacancies, alone or with a guest, diffusing along the (101) twin boundary of HfO2 (monoclinic), in which the moving element or its charge changes", "Diffusion of Si in place of Hf, with one Hf vacancy, at charge -4, along grain boundaries of HfO2 (monoclinic), in which the boundary changes"], "method": "Plane-wave PAW r²SCAN, at a cutoff of 540 eV, with no spin–orbit coupling, zero-point energy, tunnelling or entropy. The periodic cell has 240 sites and one defect, 9.5 Å from its images. Its size is fixed, as are the atoms at its second boundary, 16.9 Å away. The perfect crystal's cell has 240 sites, and meshes that are about as dense. A learned potential proposed the defect's forms and the hops between them, some of several atoms at once, within about 4.5 Å of the boundary. An optimiser of ours then relaxed on r²SCAN's forces the forms that might be lowest, and the forms and saddles of the lowest routes, aiming at 0.03 eV/Å, on 2 k-points and with a Gaussian smearing of 0.01 eV. Those runs had no spin. For some lesser hop it found only a path that stays under the route's top, and no saddle. Hops in which atoms pass from site to site in a ring round the cell were left out. Each relaxed hop was traced from end to end, in steps that move no atom by more than about 0.7 Å, so a short one may have no points but its ends and its top. No frequencies were calculated. Each energy is a single point on 2 k-points, with a search for lower electronic states, extrapolated from a smearing of 0.01 eV. In the hybrids that search is the program's lighter one. The other methods are such single points on r²SCAN's deciding structures, on 2 k-points, scaled to their own volume of HfO2: HSE06 (510 eV, lengths × 1), DD-PBE0 (510 eV, lengths × 1.001) and PBEsol (510 eV, lengths × 0.9974). Lengths, charges and moments are r²SCAN's. DD-PBE0 is a dielectric-dependent hybrid, whose share of exact exchange, 0.22, is one over r²SCAN's electronic permittivity of the host. The cell's charge is fixed, on a uniform background, with no correction for its images. Levels are means over the k-points, counted from the perfect crystal's valence edge. One with little share near the defect is the host's. The cell's charge bends the bands, and so shifts them by tenths of an eV or more. A route is a chain of hops that carries Si on without end, at least partly along the named direction, and its migration barrier is its highest point over that defect's lowest form. A guest and its vacancy or extra atom travel together, within about half the cell's width, so routes on which they part are left out. Of the host's atoms only Hf was sent from site to site, so forms and routes with antisites weren't sought, though any that turned up count. They could raise or lower the barrier. Each migration barrier counts from the lowest state in its own cell, so where the boundary binds the mover it can have a higher one than the crystal and still carry more.", "known_errors": "In random cases with a gap, a second search, twice as hard and on another potential, changed the easiest direction's value by 0.14 eV on average (10% of the mean value), and by over 0.1 eV in 2 of 12, and the other direction's by 0.05 eV on average (3% of the mean value), and by over 0.1 eV in 1 of 10. In tests, mostly of metals' grain boundaries, a new search in a cell of about twice the area changed the easiest direction's value by 0.15 eV on average (8% of the mean value), and by over 0.1 eV in 7 of 12, and the other direction's by 0.13 eV on average (6% of the mean value), and by over 0.1 eV in 3 of 11. One ordered boundary or interface at 0 K isn't a real one, which is more disordered and has many routes.", "lab_check": "This sort missed its lab check, of migration barriers in oxides. The mean error of r²SCAN was 2.69 eV for 6 measured activation energies, none in HfO₂ (75% of their size, with all of ours too low). Differences between movers in one oxide were off by 2.33 eV, or 166% of their measured size. A measured one can include the cost of forming the defect, which a migration barrier doesn't.", "clean_boundary": {"method": "r²SCAN", "crystal": "monoclinic", "disorientation_deg": 180.0, "energy_J_m2": 0.624, "excess_volume_A": 0.1, "roomiest_hole_radius_A": 2.08, "roomiest_hole_radius_in_the_bulk_A": 2.03, "repeat_in_coincidence_cells": 1, "found_by": "A search of 1,187 trials on interatomic potentials, ranked by the learned PET-MAD, varied the grains' slide, the boundary's number of atoms and its repeat, at the crystal's composition. r²SCAN relaxed the lowest candidates, and this is the lowest of those that ended soundly, or the simplest that ties with it."}, "gap_of_the_perfect_crystal_eV": {"r²SCAN": 4.59, "HSE06": 5.68, "DD-PBE0": 6.15, "PBEsol": 4.0}, "in_the_perfect_crystal": [{"defect": "Si in place of Hf, with one Hf vacancy", "searched": {"PET-MAD": {"starts": 73, "forms": 87, "paths": 106}, "r²SCAN": {"forms": 32, "paths": 24}}, "forms": [{"form": "A", "Si": {"neighbours_A": {"O": [1.58, 1.58, 1.66, 1.72]}, "next_atom_beyond_those_A": 2.84, "Voronoi_volume_A3": 7.7, "from_the_nearest_Hf_site_A": 1.87, "Bader_charge_e": 3.32}, "emptiest_Hf_site_before_it_was_emptied": {"neighbours_A": {"O": [2.04, 2.05, 2.14, 2.14, 2.16, 2.24, 2.25]}, "next_atom_beyond_those_A": 3.31, "Voronoi_volume_A3": 9.2}, "nearest_atom_to_that_site_now_A": 1.95, "Si_to_that_A": 1.95, "levels": {"r²SCAN": {"highest_filled": {"eV": 0.16, "share_near_the_defect": 0.57}, "lowest_empty": {"eV": 4.64, "share_near_the_defect": 0.02}}, "HSE06": {"highest_filled": {"eV": 0.18, "share_near_the_defect": 0.56}, "lowest_empty": {"eV": 5.74, "share_near_the_defect": 0.01}}}, "over_the_lowest_form_eV": {"r²SCAN": 0.0}}, {"form": "B", "Si": {"neighbours_A": {"O": [1.64, 1.67, 1.84, 1.84, 1.9]}, "next_atom_beyond_those_A": 2.65, "Voronoi_volume_A3": 6.8, "from_the_nearest_Hf_site_A": 0.46, "Bader_charge_e": 3.28}, "emptiest_Hf_site_before_it_was_emptied": {"neighbours_A": {"O": [2.04, 2.05, 2.14, 2.14, 2.16, 2.24, 2.25]}, "next_atom_beyond_those_A": 3.31, "Voronoi_volume_A3": 9.2}, "nearest_atom_to_that_site_now_A": 2.13, "Si_to_that_A": 4.02, "levels": {"r²SCAN": {"highest_filled": {"eV": 0.61, "share_near_the_defect": 0.85}, "lowest_empty": {"eV": 4.63, "share_near_the_defect": 0.03}}}, "over_the_lowest_form_eV": {"r²SCAN": 1.43}}, {"form": "C", "Si": {"neighbours_A": {"O": [1.66, 1.7, 1.81, 1.84, 1.85]}, "next_atom_beyond_those_A": 3.01, "Voronoi_volume_A3": 7.2, "from_the_nearest_Hf_site_A": 1.29, "Bader_charge_e": 3.29}, "emptiest_Hf_site_before_it_was_emptied": {"neighbours_A": {"O": [2.04, 2.05, 2.14, 2.14, 2.16, 2.24, 2.25]}, "next_atom_beyond_those_A": 3.31, "Voronoi_volume_A3": 9.2}, "nearest_atom_to_that_site_now_A": 2.16, "Si_to_that_A": 2.52, "levels": {"r²SCAN": {"highest_filled": {"eV": 0.35, "share_near_the_defect": 0.7}, "lowest_empty": {"eV": 4.62, "share_near_the_defect": 0.02}}}, "over_the_lowest_form_eV": {"r²SCAN": 1.56}}, {"form": "D", "Si": {"neighbours_A": {"O": [1.66, 1.67, 1.82, 1.82, 1.89]}, "next_atom_beyond_those_A": 2.75, "Voronoi_volume_A3": 6.9, "from_the_nearest_Hf_site_A": 0.5, "Bader_charge_e": 3.29}, "emptiest_Hf_site_before_it_was_emptied": {"neighbours_A": {"O": [2.04, 2.05, 2.14, 2.14, 2.16, 2.24, 2.25]}, "next_atom_beyond_those_A": 3.31, "Voronoi_volume_A3": 9.2}, "nearest_atom_to_that_site_now_A": 2.07, "Si_to_that_A": 3.79, "levels": {"r²SCAN": {"highest_filled": {"eV": 0.55, "share_near_the_defect": 0.79}, "lowest_empty": {"eV": 4.64, "share_near_the_defect": 0.03}}}, "over_the_lowest_form_eV": {"r²SCAN": 2.37}}, {"form": "E", "Si": {"neighbours_A": {"O": [1.68, 1.73, 1.78, 1.81, 1.9]}, "next_atom_beyond_those_A": 2.74, "Voronoi_volume_A3": 7.1, "from_the_nearest_Hf_site_A": 0.44, "Bader_charge_e": 3.29}, "emptiest_Hf_site_before_it_was_emptied": {"neighbours_A": {"O": [2.04, 2.05, 2.14, 2.14, 2.16, 2.24, 2.25]}, "next_atom_beyond_those_A": 3.31, "Voronoi_volume_A3": 9.2}, "nearest_atom_to_that_site_now_A": 2.07, "Si_to_that_A": 3.42, "levels": {"r²SCAN": {"highest_filled": {"eV": 0.33, "share_near_the_defect": 0.83}, "lowest_empty": {"eV": 4.63, "share_near_the_defect": 0.03}}}, "over_the_lowest_form_eV": {"r²SCAN": 2.54}}], "main_hops": [{"hop": 1, "between_forms": ["C", "E"], "atoms_that_move_A": [["Si", 1.1]], "Si_at_the_top": {"neighbours_A": {"O": [1.65, 1.72, 1.75, 1.8]}, "next_atom_beyond_those_A": 2.24, "Voronoi_volume_A3": 7.7, "Bader_charge_e": 3.24}, "levels": {"r²SCAN": {"highest_filled": {"eV": 0.25, "share_near_the_defect": 0.61}, "lowest_empty": {"eV": 4.63, "share_near_the_defect": 0.03}}}, "top_over_its_two_ends_eV": {"r²SCAN": [1.11, 0.13]}, "top_over_the_lowest_form_eV": {"r²SCAN": 2.67}}, {"hop": 2, "between_forms": ["one that isn't listed", "one that isn't listed"], "atoms_that_move_A": [["Hf", 1.68], ["Si", 0.82]], "Si_at_the_top": {"neighbours_A": {"O": [1.65, 1.76, 1.79, 1.81, 1.84]}, "next_atom_beyond_those_A": 2.68, "Voronoi_volume_A3": 6.8, "Bader_charge_e": 3.29}, "levels": {"r²SCAN": {"highest_filled": {"eV": 0.12, "share_near_the_defect": 0.61}, "lowest_empty": {"eV": 4.65, "share_near_the_defect": 0.05}}, "HSE06": {"highest_filled": {"eV": 0.09, "share_near_the_defect": 0.56}, "lowest_empty": {"eV": 5.75, "share_near_the_defect": 0.05}}}, "top_over_the_lowest_form_eV": {"r²SCAN": 3.16}}, {"hop": 3, "between_forms": ["D", "B"], "atoms_that_move_A": [["Hf", 2.46]], "Hf_at_the_top": {"neighbours_A": {"O": [1.9, 2.0, 2.02]}, "next_atom_beyond_those_A": 2.41, "Voronoi_volume_A3": 11.5, "Bader_charge_e": 2.72}, "levels": {"r²SCAN": {"highest_filled": {"eV": 0.5, "share_near_the_defect": 0.78}, "lowest_empty": {"eV": 4.64, "share_near_the_defect": 0.02}}, "HSE06": {"highest_filled": {"eV": 0.5, "share_near_the_defect": 0.78}, "lowest_empty": {"eV": 5.74, "share_near_the_defect": 0.02}}}, "top_over_its_two_ends_eV": {"r²SCAN": [0.84, 1.78]}, "top_over_the_lowest_form_eV": {"r²SCAN": 3.21}}], "lowest_route_in_any_direction": {"hops_in_a_repeat": 14, "repeat_A": 5.29, "highest_hop": 3, "migration_barrier_eV": {"r²SCAN": 3.21, "HSE06": 3.36, "DD-PBE0": 3.32, "PBEsol": 3.08}}}], "at_the_boundary": [{"defect": "Si in place of Hf, with one Hf vacancy", "searched": {"PET-MAD": {"starts": 121, "forms": 195, "paths": 281}, "r²SCAN": {"forms": 69, "paths": 32, "further_tops_looked_at": 18}}, "forms": [{"form": "A", "Si": {"height_A": 1.68, "neighbours_A": {"O": [1.58, 1.59, 1.66, 1.66]}, "next_atom_beyond_those_A": 2.84, "Voronoi_volume_A3": 7.5, "from_the_nearest_Hf_site_A": 1.81, "Bader_charge_e": 3.33}, "emptiest_Hf_site_before_it_was_emptied": {"height_A": 3.36, "neighbours_A": {"O": [2.04, 2.1, 2.13, 2.14, 2.15, 2.23, 2.23]}, "next_atom_beyond_those_A": 3.29, "Voronoi_volume_A3": 9.3}, "nearest_atom_to_that_site_now_A": 1.95, "Si_to_that_A": 1.95, "levels": {"r²SCAN": {"highest_filled": {"eV": 0.74, "share_near_the_defect": 0.62}, "lowest_empty": {"eV": 4.34, "share_near_the_defect": 0.0}}, "HSE06": {"highest_filled": {"eV": 0.78, "share_near_the_defect": 0.61}, "lowest_empty": {"eV": 5.42, "share_near_the_defect": 0.0}}}, "over_the_lowest_form_eV": {"r²SCAN": 0.0}}, {"form": "B", "Si": {"height_A": 0.31, "neighbours_A": {"O": [1.7, 1.71, 1.74, 1.75, 1.94]}, "next_atom_beyond_those_A": 3.01, "Voronoi_volume_A3": 7.1, "from_the_nearest_Hf_site_A": 0.42, "Bader_charge_e": 3.29}, "emptiest_Hf_site_before_it_was_emptied": {"height_A": 1.63, "neighbours_A": {"O": [2.02, 2.12, 2.14, 2.16, 2.17, 2.18, 2.3]}, "next_atom_beyond_those_A": 3.4, "Voronoi_volume_A3": 9.5}, "nearest_atom_to_that_site_now_A": 1.91, "Si_to_that_A": 3.64, "levels": {"r²SCAN": {"highest_filled": {"eV": 1.06, "share_near_the_defect": 0.71}, "lowest_empty": {"eV": 4.37, "share_near_the_defect": 0.0}}}, "over_the_lowest_form_eV": {"r²SCAN": 2.27}}, {"form": "C", "Si": {"height_A": 2.98, "neighbours_A": {"O": [1.6, 1.62, 1.67, 1.79]}, "next_atom_beyond_those_A": 2.81, "Voronoi_volume_A3": 7.4, "from_the_nearest_Hf_site_A": 0.68, "Bader_charge_e": 3.3}, "emptiest_Hf_site_before_it_was_emptied": {"height_A": 0.13, "neighbours_A": {"O": [2.05, 2.05, 2.07, 2.1, 2.27, 2.32, 2.39]}, "next_atom_beyond_those_A": 3.29, "Voronoi_volume_A3": 9.7}, "nearest_atom_to_that_site_now_A": 2.06, "Si_to_that_A": 2.85, "levels": {"r²SCAN": {"highest_filled": {"eV": 1.13, "share_near_the_defect": 0.52}, "lowest_empty": {"eV": 4.4, "share_near_the_defect": 0.0}}}, "over_the_lowest_form_eV": {"r²SCAN": 2.48}}, {"form": "D", "Si": {"height_A": 2.97, "neighbours_A": {"O": [1.63, 1.66, 1.67, 1.72]}, "next_atom_beyond_those_A": 2.79, "Voronoi_volume_A3": 7.6, "from_the_nearest_Hf_site_A": 0.74, "Bader_charge_e": 3.29}, "emptiest_Hf_site_before_it_was_emptied": {"height_A": 1.63, "neighbours_A": {"O": [2.02, 2.12, 2.14, 2.16, 2.17, 2.18, 2.3]}, "next_atom_beyond_those_A": 3.4, "Voronoi_volume_A3": 9.5}, "nearest_atom_to_that_site_now_A": 2.13, "Si_to_that_A": 3.8, "levels": {"r²SCAN": {"highest_filled": {"eV": 1.41, "share_near_the_defect": 0.81}, "lowest_empty": {"eV": 4.29, "share_near_the_defect": 0.0}}}, "over_the_lowest_form_eV": {"r²SCAN": 2.55}}, {"form": "E", "Si": {"height_A": 0.46, "neighbours_A": {"O": [1.65, 1.66, 1.69, 1.7]}, "next_atom_beyond_those_A": 2.71, "Voronoi_volume_A3": 7.4, "from_the_nearest_Hf_site_A": 0.38, "Bader_charge_e": 3.29}, "emptiest_Hf_site_before_it_was_emptied": {"height_A": 1.63, "neighbours_A": {"O": [2.02, 2.12, 2.14, 2.16, 2.17, 2.18, 2.3]}, "next_atom_beyond_those_A": 3.4, "Voronoi_volume_A3": 9.5}, "nearest_atom_to_that_site_now_A": 1.84, "Si_to_that_A": 3.48, "levels": {"r²SCAN": {"highest_filled": {"eV": 1.15, "share_near_the_defect": 0.7}, "lowest_empty": {"eV": 4.27, "share_near_the_defect": 0.0}}}, "over_the_lowest_form_eV": {"r²SCAN": 3.03}}, {"form": "F", "Si": {"height_A": 0.33, "neighbours_A": {"O": [1.66, 1.7, 1.74, 1.78, 1.9]}, "next_atom_beyond_those_A": 3.05, "Voronoi_volume_A3": 7.0, "from_the_nearest_Hf_site_A": 0.46, "Bader_charge_e": 3.3}, "emptiest_Hf_site_before_it_was_emptied": {"height_A": 1.74, "neighbours_A": {"O": [2.06, 2.06, 2.08, 2.11, 2.17, 2.25, 2.32]}, "next_atom_beyond_those_A": 3.34, "Voronoi_volume_A3": 9.2}, "nearest_atom_to_that_site_now_A": 2.12, "Si_to_that_A": 4.1, "levels": {"r²SCAN": {"highest_filled": {"eV": 1.12, "share_near_the_defect": 0.84}, "lowest_empty": {"eV": 4.37, "share_near_the_defect": 0.0}}}, "over_the_lowest_form_eV": {"r²SCAN": 3.29}}, {"form": "G", "Si": {"height_A": 0.35, "neighbours_A": {"O": [1.59, 1.63, 1.7, 1.76]}, "next_atom_beyond_those_A": 2.86, "Voronoi_volume_A3": 7.6, "from_the_nearest_Hf_site_A": 0.23, "Bader_charge_e": 3.29}, "emptiest_Hf_site_before_it_was_emptied": {"height_A": 3.36, "neighbours_A": {"O": [2.04, 2.1, 2.13, 2.14, 2.15, 2.23, 2.23]}, "next_atom_beyond_those_A": 3.29, "Voronoi_volume_A3": 9.3}, "nearest_atom_to_that_site_now_A": 2.04, "Si_to_that_A": 3.08, "host_atoms_well_off_their_sites": 1, "levels": {"r²SCAN": {"highest_filled": {"eV": 1.4, "share_near_the_defect": 0.32}, "lowest_empty": {"eV": 4.31, "share_near_the_defect": 0.0}}}, "over_the_lowest_form_eV": {"r²SCAN": 3.57}}, {"form": "H", "Si": {"height_A": 1.43, "neighbours_A": {"O": [1.56, 1.61, 1.61, 1.71]}, "next_atom_beyond_those_A": 2.56, "Voronoi_volume_A3": 7.7, "from_the_nearest_Hf_site_A": 1.65, "Bader_charge_e": 3.31}, "emptiest_Hf_site_before_it_was_emptied": {"height_A": 1.63, "neighbours_A": {"O": [2.02, 2.12, 2.14, 2.16, 2.17, 2.18, 2.3]}, "next_atom_beyond_those_A": 3.4, "Voronoi_volume_A3": 9.5}, "nearest_atom_to_that_site_now_A": 1.93, "Si_to_that_A": 4.64, "levels": {"r²SCAN": {"highest_filled": {"eV": 1.47, "share_near_the_defect": 0.7}, "lowest_empty": {"eV": 4.4, "share_near_the_defect": 0.0}}}, "over_the_lowest_form_eV": {"r²SCAN": 3.75}}], "main_hops": [{"hop": 1, "between_forms": ["G", "A"], "atoms_that_move_A": [["Si", 1.58], ["Hf", 1.39]], "Si_at_the_top": {"height_A": 0.37, "neighbours_A": {"O": [1.59, 1.62, 1.7, 1.75]}, "next_atom_beyond_those_A": 2.95, "Voronoi_volume_A3": 7.6, "Bader_charge_e": 3.3}, "levels": {"r²SCAN": {"highest_filled": {"eV": 1.32, "share_near_the_defect": 0.86}, "lowest_empty": {"eV": 4.3, "share_near_the_defect": 0.0}}}, "top_over_its_two_ends_eV": {"r²SCAN": [0.13, 3.69]}, "top_over_the_lowest_form_eV": {"r²SCAN": 3.69}}, {"hop": 2, "between_forms": ["B", "H"], "atoms_that_move_A": [["Si", 1.68]], "Si_at_the_top": {"height_A": 1.05, "neighbours_A": {"O": [1.55, 1.57, 1.58]}, "next_atom_beyond_those_A": 2.35, "Voronoi_volume_A3": 9.1, "Bader_charge_e": 3.24}, "levels": {"r²SCAN": {"highest_filled": {"eV": 1.39, "share_near_the_defect": 0.58}, "lowest_empty": {"eV": 4.4, "share_near_the_defect": 0.0}}}, "top_over_its_two_ends_eV": {"r²SCAN": [2.02, 0.54]}, "top_over_the_lowest_form_eV": {"r²SCAN": 4.29}}, {"hop": 3, "between_forms": ["H", "one that isn't listed"], "atoms_that_move_A": [["Hf", 2.95]], "Hf_at_the_top": {"height_A": 2.99, "neighbours_A": {"O": [1.88, 1.99, 2.12, 2.14]}, "next_atom_beyond_those_A": 2.43, "Voronoi_volume_A3": 11.0, "Bader_charge_e": 2.63}, "levels": {"r²SCAN": {"highest_filled": {"eV": 1.34, "share_near_the_defect": 0.48}, "lowest_empty": {"eV": 4.4, "share_near_the_defect": 0.0}}, "HSE06": {"highest_filled": {"eV": 1.44, "share_near_the_defect": 0.49}, "lowest_empty": {"eV": 5.49, "share_near_the_defect": 0.0}}}, "top_over_the_lowest_form_eV": {"r²SCAN": 5.28}}, {"hop": 4, "between_forms": ["D", "C"], "atoms_that_move_A": [["Hf", 3.19]], "Hf_at_the_top": {"height_A": 0.72, "neighbours_A": {"O": [1.92, 1.97, 1.98, 2.02]}, "next_atom_beyond_those_A": 2.9, "Voronoi_volume_A3": 12.1, "Bader_charge_e": 2.63}, "levels": {"r²SCAN": {"highest_filled": {"eV": 1.45, "share_near_the_defect": 0.79}, "lowest_empty": {"eV": 4.31, "share_near_the_defect": 0.0}}, "HSE06": {"highest_filled": {"eV": 1.54, "share_near_the_defect": 0.79}, "lowest_empty": {"eV": 5.4, "share_near_the_defect": 0.0}}}, "top_over_its_two_ends_eV": {"r²SCAN": [2.77, 2.84]}, "top_over_the_lowest_form_eV": {"r²SCAN": 5.32}}, {"hop": 5, "between_forms": ["E", "F"], "atoms_that_move_A": [["Hf", 3.25], ["O", 1.11]], "Hf_at_the_top": {"height_A": 0.24, "neighbours_A": {"O": [1.88, 1.93, 1.98]}, "next_atom_beyond_those_A": 2.67, "Voronoi_volume_A3": 13.3, "Bader_charge_e": 2.66}, "levels": {"r²SCAN": {"highest_filled": {"eV": 0.98, "share_near_the_defect": 0.8}, "lowest_empty": {"eV": 4.38, "share_near_the_defect": 0.0}}, "HSE06": {"highest_filled": {"eV": 1.04, "share_near_the_defect": 0.79}, "lowest_empty": {"eV": 5.47, "share_near_the_defect": 0.0}}}, "top_over_its_two_ends_eV": {"r²SCAN": [2.8, 2.55]}, "top_over_the_lowest_form_eV": {"r²SCAN": 5.83}}], "lowest_route_along_[010]": {"hops_in_a_repeat": 21, "repeat_A": {"[010]": 5.18, "[-101]": 0.0}, "highest_hop": 4, "migration_barrier_eV": {"r²SCAN": 5.32, "HSE06": 5.44, "DD-PBE0": 5.39, "PBEsol": 5.07}}, "lowest_route_along_[-101]": {"hops_in_a_repeat": 46, "repeat_A": {"[010]": 0.0, "[-101]": 7.94}, "highest_hop": 5, "migration_barrier_eV": {"r²SCAN": 5.83, "HSE06": 6.0, "DD-PBE0": 5.95, "PBEsol": 5.49}}}], "result": {"in the perfect crystal": {"migration_barrier_eV": {"r²SCAN": 3.21, "HSE06": 3.36, "DD-PBE0": 3.32, "PBEsol": 3.08}}, "along [010]": {"migration_barrier_eV": {"r²SCAN": 5.32, "HSE06": 5.44, "DD-PBE0": 5.39, "PBEsol": 5.07}}, "along [-101]": {"migration_barrier_eV": {"r²SCAN": 5.83, "HSE06": 6.0, "DD-PBE0": 5.95, "PBEsol": 5.49}}, "easiest_direction_less_the_perfect_crystal_eV": {"r²SCAN": 2.11, "HSE06": 2.08, "DD-PBE0": 2.07, "PBEsol": 1.99}, "agreement": "The methods agree on the sign. In r²SCAN, HSE06, DD-PBE0 and PBEsol the migration barrier is higher along the boundary. They span 0.12 eV, or 6% of the largest. A charged cell gives no segregation energy, so this doesn't say whether the boundary carries more or less than the crystal. A barrier can be higher only because the defect is bound.", "log10_rates": {"about": "The common logarithm of (kT/h) exp(−E/kT), per second, with that migration barrier as E. The prefactor is assumed, and entropies and correlation are left out, so it may be off by a few powers of ten. It's for a defect that is already there.", "at_400_C": {"easiest direction": {"r²SCAN": -26.7, "HSE06": -27.6, "DD-PBE0": -27.2, "PBEsol": -24.8, "spread": 2.8}, "perfect crystal": {"r²SCAN": -10.9, "HSE06": -12.0, "DD-PBE0": -11.7, "PBEsol": -9.9, "spread": 2.1}}, "at_1000_C": {"easiest direction": {"r²SCAN": -7.6, "HSE06": -8.1, "DD-PBE0": -7.9, "PBEsol": -6.6, "spread": 1.5}, "perfect crystal": {"r²SCAN": 0.7, "HSE06": 0.1, "DD-PBE0": 0.3, "PBEsol": 1.2, "spread": 1.1}}}}, "structures": {"of": "Si in place of Hf, with one Hf vacancy, at the boundary, relaxed in r²SCAN", "cell_A": [[5.1817, 7.9432, 0.0], [-5.1817, 7.9432, 0.0], [0.0, 0.0, 33.8204]], "boundary_at_z_A": 16.91, "symbols": "O O O O O O O O O O O O O O O O O O O O O O O O Hf Hf Hf Hf Hf Hf Hf Hf Hf Hf Hf Hf O O O O O O O O O O O O O O O O O O O O O O O O O O O O O O O O O O O O O O O O O O O O O O O O O O O O O O O O O O O O O O O O O O O O O O O O O O O O O O O O O O O O O O O O O O O O O O O O O O O O O O O O O O O O O O O O O O O O O O O O O O O O O O O O O O O O O O O O Hf Hf Hf Hf Hf Hf Hf Hf Hf Hf Hf Hf Hf Hf Hf Hf Hf Hf Hf Hf Hf Hf Hf Hf Hf Hf Hf Hf Hf Hf Hf Hf Hf Hf Hf Hf Hf Hf Hf Hf Hf Hf Hf Hf Hf Hf Hf Hf Hf Hf Hf Hf Hf Hf Hf Hf Hf Hf Hf Hf Hf Hf Hf Hf Hf Hf Si", "lowest_form_A": [[1.34, 6.0, 0.19], [4.13, 1.2, 0.31], [3.58, 6.89, 1.5], [1.24, 3.82, 1.57], [3.8, 3.7, 1.83], [1.56, 0.46, 1.91], [1.56, 4.44, 31.91], [3.8, 7.67, 31.99], [1.24, 7.79, 32.25], [3.58, 2.91, 32.32], [4.13, 5.17, 33.51], [1.34, 2.02, 33.63], [1.34, 13.94, 0.19], [4.13, 9.14, 0.31], [3.58, 14.83, 1.5], [1.24, 11.76, 1.57], [3.8, 11.64, 1.83], [1.56, 8.41, 1.91], [1.56, 12.38, 31.91], [3.8, 15.61, 31.99], [1.24, 15.74, 32.25], [3.58, 10.86, 32.32], [4.13, 13.11, 33.51], [1.34, 9.97, 33.63], [2.46, 0.02, 0.13], [4.99, 5.44, 1.63], [0.19, 2.0, 1.74], [0.19, 5.97, 32.08], [4.99, 1.47, 32.19], [2.46, 3.99, 33.69], [2.46, 7.96, 0.13], [4.99, 13.39, 1.63], [0.19, 9.94, 1.74], [0.19, 13.91, 32.08], [4.99, 9.41, 32.19], [2.46, 11.93, 33.69], [4.17, 1.02, 3.11], [1.27, 5.88, 3.13], [3.93, 5.66, 3.64], [0.96, 2.58, 3.67], [3.54, 3.03, 4.79], [1.31, 7.92, 4.81], [3.84, 7.72, 5.31], [1.69, 4.7, 5.34], [4.26, 5.05, 6.47], [1.27, 2.04, 6.49], [3.93, 1.83, 6.99], [0.9, 6.78, 7.03], [3.51, 7.11, 8.17], [1.33, 4.11, 8.16], [3.84, 3.88, 8.67], [1.7, 0.89, 8.72], [4.24, 1.23, 9.83], [1.3, 6.12, 9.88], [3.92, 5.89, 10.35], [0.89, 2.94, 10.38], [3.53, 3.25, 11.55], [1.38, 0.24, 11.57], [3.88, 0.04, 12.08], [1.67, 4.97, 12.12], [4.25, 5.32, 13.21], [1.35, 2.32, 13.09], [3.91, 1.99, 13.77], [0.98, 6.91, 13.99], [3.39, 7.14, 15.23], [1.29, 4.19, 15.24], [3.83, 4.09, 15.24], [1.52, 1.19, 15.23], [0.98, 6.91, 16.48], [3.9, 2.01, 16.7], [4.25, 5.33, 17.26], [1.34, 2.34, 17.37], [1.67, 5.01, 18.35], [3.88, 0.07, 18.39], [1.38, 0.28, 18.9], [3.51, 3.28, 18.93], [0.88, 3.0, 20.09], [3.92, 5.93, 20.12], [1.29, 6.17, 20.58], [4.25, 1.26, 20.64], [1.72, 0.96, 21.75], [3.84, 3.93, 21.8], [1.33, 4.17, 22.3], [3.48, 7.14, 22.31], [0.87, 6.88, 23.43], [3.92, 1.9, 23.48], [1.26, 2.12, 23.97], [4.29, 5.09, 24.01], [1.73, 4.84, 25.11], [3.85, 7.8, 25.15], [1.33, 0.08, 25.65], [3.48, 3.05, 25.68], [0.87, 2.79, 26.78], [3.92, 5.76, 26.84], [1.26, 5.98, 27.32], [4.28, 1.02, 27.35], [1.7, 0.72, 28.47], [3.84, 3.72, 28.51], [1.31, 3.93, 29.0], [3.53, 6.97, 29.03], [0.95, 6.55, 30.14], [3.93, 1.68, 30.17], [1.27, 1.89, 30.67], [4.18, 4.98, 30.7], [4.17, 8.96, 3.11], [1.27, 13.82, 3.13], [3.93, 13.61, 3.64], [0.96, 10.53, 3.67], [3.55, 10.98, 4.78], [1.31, 15.86, 4.8], [3.84, 15.66, 5.31], [1.69, 12.65, 5.34], [4.27, 13.0, 6.47], [1.27, 9.99, 6.49], [3.92, 9.79, 6.98], [0.88, 14.73, 7.02], [3.51, 15.03, 8.15], [1.32, 12.04, 8.16], [3.85, 11.86, 8.67], [1.69, 8.84, 8.72], [4.21, 9.22, 9.78], [1.27, 14.12, 9.81], [3.98, 13.92, 10.38], [0.89, 10.91, 10.39], [3.5, 11.25, 11.49], [1.23, 8.2, 11.46], [3.95, 7.97, 11.9], [1.75, 13.03, 12.02], [4.17, 13.42, 13.24], [1.06, 10.67, 13.21], [4.04, 10.16, 13.66], [0.91, 14.93, 13.8], [3.4, 15.4, 15.24], [1.31, 12.31, 15.24], [3.74, 12.07, 15.24], [1.6, 9.13, 15.24], [0.9, 14.95, 16.66], [4.04, 10.17, 16.82], [4.17, 13.44, 17.23], [1.06, 10.69, 17.26], [1.75, 13.06, 18.44], [3.95, 8.0, 18.57], [1.23, 8.24, 19.0], [3.49, 11.27, 18.98], [0.88, 10.97, 20.08], [3.98, 13.95, 20.1], [1.26, 14.18, 20.65], [4.22, 9.24, 20.69], [1.71, 8.91, 21.75], [3.85, 11.92, 21.8], [1.32, 12.11, 22.3], [3.49, 15.06, 22.32], [0.86, 14.82, 23.44], [3.92, 9.86, 23.48], [1.26, 10.07, 23.97], [4.3, 13.03, 24.01], [1.73, 12.79, 25.11], [3.85, 15.74, 25.15], [1.33, 8.03, 25.65], [3.48, 11.0, 25.69], [0.87, 10.74, 26.78], [3.92, 13.71, 26.84], [1.26, 13.92, 27.32], [4.28, 8.97, 27.35], [1.7, 8.67, 28.47], [3.84, 11.66, 28.51], [1.31, 11.87, 29.0], [3.53, 14.91, 29.03], [0.95, 14.49, 30.14], [3.93, 9.62, 30.17], [1.27, 9.84, 30.67], [4.18, 12.92, 30.7], [2.81, 7.47, 3.39], [2.38, 4.04, 3.47], [4.97, 1.59, 5.05], [0.22, 6.1, 5.16], [2.81, 3.64, 6.74], [2.37, 0.21, 6.86], [4.95, 5.7, 8.43], [0.22, 2.27, 8.54], [2.81, 7.75, 10.18], [2.38, 4.3, 10.23], [5.05, 1.85, 11.85], [0.26, 6.43, 11.96], [2.79, 3.85, 13.44], [2.36, 0.46, 13.54], [4.96, 5.93, 15.23], [0.07, 2.56, 15.24], [2.78, 3.87, 17.02], [0.26, 6.46, 18.5], [5.04, 1.88, 18.62], [2.38, 4.34, 20.23], [2.8, 7.8, 20.29], [0.21, 2.33, 21.92], [4.95, 5.76, 22.03], [2.37, 0.28, 23.6], [2.81, 3.71, 23.72], [0.22, 6.19, 25.3], [4.97, 1.68, 25.4], [2.37, 4.15, 26.98], [2.81, 7.58, 27.08], [0.21, 2.1, 28.67], [4.96, 5.54, 28.78], [2.38, 0.06, 30.36], [2.81, 3.49, 30.45], [2.81, 15.41, 3.38], [2.38, 11.98, 3.47], [4.96, 9.54, 5.05], [0.21, 14.04, 5.16], [2.81, 11.6, 6.74], [2.38, 8.16, 6.87], [4.99, 13.65, 8.45], [0.22, 10.2, 8.55], [2.83, 15.7, 10.13], [2.37, 12.3, 10.2], [4.92, 9.78, 11.79], [0.16, 14.33, 11.92], [2.76, 11.82, 13.39], [4.71, 13.89, 15.23], [0.23, 10.53, 15.23], [2.36, 16.36, 16.92], [2.75, 11.83, 17.08], [0.15, 14.36, 18.53], [4.93, 9.81, 18.68], [2.37, 12.35, 20.26], [2.82, 15.74, 20.33], [0.21, 10.26, 21.91], [4.99, 13.7, 22.02], [2.38, 8.23, 23.59], [2.81, 11.67, 23.72], [0.21, 14.14, 25.3], [4.96, 9.62, 25.4], [2.37, 12.09, 26.98], [2.81, 15.52, 27.09], [0.21, 10.04, 28.67], [4.96, 13.48, 28.78], [2.38, 8.0, 30.36], [2.81, 11.43, 30.45], [1.86, 7.57, 15.23]], "top_of_the_easiest_route_A": [[1.34, 6.0, 0.19], [4.13, 1.2, 0.31], [3.58, 6.89, 1.5], [1.24, 3.82, 1.57], [3.8, 3.7, 1.83], [1.56, 0.46, 1.91], [1.56, 4.44, 31.91], [3.8, 7.67, 31.99], [1.24, 7.79, 32.25], [3.58, 2.91, 32.32], [4.13, 5.17, 33.51], [1.34, 2.02, 33.63], [1.34, 13.94, 0.19], [4.13, 9.14, 0.31], [3.58, 14.83, 1.5], [1.24, 11.76, 1.57], [3.8, 11.64, 1.83], [1.56, 8.41, 1.91], [1.56, 12.38, 31.91], [3.8, 15.61, 31.99], [1.24, 15.74, 32.25], [3.58, 10.86, 32.32], [4.13, 13.11, 33.51], [1.34, 9.97, 33.63], [2.46, 0.02, 0.13], [4.99, 5.44, 1.63], [0.19, 2.0, 1.74], [0.19, 5.97, 32.08], [4.99, 1.47, 32.19], [2.46, 3.99, 33.69], [2.46, 7.96, 0.13], [4.99, 13.39, 1.63], [0.19, 9.94, 1.74], [0.19, 13.91, 32.08], [4.99, 9.41, 32.19], [2.46, 11.93, 33.69], [4.18, 1.01, 3.11], [1.27, 5.87, 3.13], [3.93, 5.65, 3.64], [0.96, 2.58, 3.66], [3.54, 3.0, 4.79], [1.32, 7.91, 4.8], [3.85, 7.7, 5.3], [1.7, 4.7, 5.33], [4.28, 5.02, 6.47], [1.27, 2.02, 6.48], [3.93, 1.8, 7.01], [0.88, 6.78, 7.02], [3.52, 7.06, 8.13], [1.33, 4.11, 8.11], [3.85, 3.84, 8.67], [1.72, 0.87, 8.7], [4.27, 1.13, 9.96], [1.31, 6.14, 9.83], [4.01, 5.91, 10.3], [0.92, 2.98, 10.3], [3.59, 3.3, 11.49], [1.21, 0.21, 11.38], [3.63, -0.0, 12.37], [1.91, 5.16, 12.04], [4.37, 5.38, 13.23], [1.23, 2.82, 12.88], [4.15, 2.28, 13.73], [1.0, 6.98, 13.81], [3.67, 7.38, 14.93], [1.63, 4.43, 15.26], [4.1, 4.17, 15.36], [2.02, 1.13, 14.49], [1.07, 6.91, 16.64], [3.95, 2.13, 16.72], [3.95, 5.92, 17.11], [1.39, 2.58, 17.49], [1.69, 5.09, 18.42], [3.91, 0.12, 18.53], [1.19, 0.32, 18.99], [3.69, 3.56, 18.89], [0.92, 3.05, 20.13], [3.95, 6.08, 20.13], [1.28, 6.26, 20.64], [4.15, 1.44, 20.62], [1.67, 0.98, 21.74], [3.84, 4.03, 21.8], [1.31, 4.22, 22.33], [3.49, 7.21, 22.34], [0.87, 6.9, 23.44], [3.92, 1.96, 23.47], [1.26, 2.15, 23.98], [4.28, 5.15, 24.01], [1.7, 4.86, 25.12], [3.84, 7.84, 25.16], [1.32, 0.12, 25.65], [3.48, 3.1, 25.68], [0.88, 2.81, 26.79], [3.92, 5.79, 26.84], [1.26, 6.0, 27.33], [4.27, 1.06, 27.34], [1.69, 0.73, 28.47], [3.84, 3.74, 28.51], [1.31, 3.94, 29.01], [3.53, 6.99, 29.03], [0.95, 6.56, 30.14], [3.92, 1.68, 30.17], [1.27, 1.9, 30.68], [4.18, 4.99, 30.7], [4.17, 8.96, 3.11], [1.27, 13.81, 3.13], [3.93, 13.6, 3.64], [0.96, 10.52, 3.67], [3.55, 10.96, 4.78], [1.32, 15.85, 4.8], [3.85, 15.65, 5.3], [1.69, 12.63, 5.34], [4.25, 12.99, 6.47], [1.27, 9.95, 6.49], [3.92, 9.77, 6.97], [0.91, 14.69, 7.02], [3.51, 15.03, 8.16], [1.32, 11.96, 8.17], [3.86, 11.84, 8.66], [1.7, 8.79, 8.72], [4.25, 9.15, 9.79], [1.33, 14.01, 9.82], [3.97, 13.92, 10.4], [0.9, 10.83, 10.41], [3.62, 11.2, 11.47], [1.3, 8.2, 11.56], [3.86, 7.86, 12.01], [1.75, 12.83, 12.07], [4.42, 13.15, 13.2], [1.38, 10.24, 13.21], [3.94, 9.89, 13.58], [1.32, 14.78, 13.69], [3.66, 15.07, 14.94], [1.45, 12.24, 15.16], [3.92, 11.94, 15.3], [1.85, 9.12, 15.4], [0.9, 15.08, 16.56], [4.4, 9.49, 16.7], [4.22, 13.46, 17.2], [1.19, 10.66, 17.29], [1.67, 13.12, 18.32], [3.81, 8.08, 18.57], [1.3, 8.31, 18.91], [3.51, 11.31, 18.79], [0.94, 10.98, 20.07], [3.93, 13.94, 20.1], [1.28, 14.15, 20.6], [4.19, 9.33, 20.69], [1.65, 8.94, 21.78], [3.82, 11.94, 21.77], [1.31, 12.16, 22.29], [3.52, 15.17, 22.27], [0.89, 14.84, 23.44], [3.91, 9.9, 23.49], [1.26, 10.12, 23.98], [4.26, 13.09, 23.99], [1.71, 12.8, 25.11], [3.84, 15.78, 25.14], [1.32, 8.06, 25.65], [3.48, 11.04, 25.68], [0.87, 10.75, 26.79], [3.92, 13.74, 26.83], [1.26, 13.95, 27.33], [4.27, 9.0, 27.35], [1.69, 8.68, 28.48], [3.84, 11.68, 28.51], [1.31, 11.89, 29.01], [3.53, 14.93, 29.03], [0.95, 14.5, 30.14], [3.92, 9.63, 30.17], [1.27, 9.84, 30.68], [4.17, 12.93, 30.7], [2.81, 7.46, 3.38], [2.38, 4.03, 3.48], [4.97, 1.58, 5.05], [0.21, 6.08, 5.16], [2.81, 3.62, 6.74], [2.38, 0.19, 6.85], [4.99, 5.65, 8.41], [0.22, 2.25, 8.53], [2.85, 7.72, 10.12], [2.42, 4.31, 10.22], [4.96, 1.87, 11.89], [0.31, 6.33, 11.96], [2.77, 3.86, 13.51], [5.11, 5.91, 15.08], [2.83, 7.91, 16.69], [2.82, 4.02, 16.99], [0.18, 6.53, 18.49], [4.96, 1.93, 18.58], [2.4, 4.44, 20.21], [2.74, 7.87, 20.36], [0.22, 2.38, 21.97], [4.97, 5.82, 22.03], [2.38, 0.33, 23.58], [2.81, 3.78, 23.72], [0.2, 6.22, 25.29], [4.95, 1.72, 25.4], [2.36, 4.18, 26.99], [2.8, 7.6, 27.09], [0.21, 2.12, 28.68], [4.96, 5.56, 28.78], [2.38, 0.06, 30.36], [2.81, 3.5, 30.45], [2.82, 15.41, 3.38], [2.38, 11.97, 3.47], [4.96, 9.52, 5.04], [0.22, 14.02, 5.15], [2.81, 11.57, 6.75], [2.38, 8.13, 6.86], [4.98, 13.64, 8.45], [0.21, 10.15, 8.59], [2.77, 15.67, 10.14], [2.41, 12.19, 10.25], [5.11, 9.79, 11.84], [0.3, 14.26, 11.84], [2.99, 11.71, 13.47], [2.46, 8.42, 13.5], [5.12, 13.68, 15.23], [0.28, 10.48, 15.32], [1.13, 17.0, 16.19], [2.77, 11.99, 16.94], [0.19, 14.47, 18.55], [4.97, 9.9, 18.77], [2.37, 12.37, 20.2], [2.82, 15.8, 20.26], [0.19, 10.34, 21.88], [4.96, 13.74, 22.01], [2.35, 8.27, 23.62], [2.79, 11.7, 23.71], [0.22, 14.17, 25.31], [4.96, 9.65, 25.41], [2.37, 12.12, 26.98], [2.81, 15.55, 27.08], [0.21, 10.06, 28.67], [4.96, 13.5, 28.78], [2.38, 8.01, 30.36], [2.81, 11.44, 30.45], [2.72, -0.19, 13.82]]}, "run_times": ["search for forms and paths on the learned potential PET-MAD, 3 runs (239 atoms): 47 to 12,183 s each on 16 vCPUs (AMD EPYC, AMD EPYC 9755).", "r²SCAN relaxations of forms, paths and saddles in the DFT code, 42 runs (239 atoms): 140 to 3,315 s each on 16 vCPUs (AMD EPYC 9755, Intel Xeon 6975P-C, Intel Xeon Platinum 8175M, Intel Xeon Platinum 8259CL, Intel Xeon Platinum 8488C).", "r²SCAN relaxations of forms, paths and saddles in the DFT code, 107 runs (239 atoms): 10 to 214 s each on one H100.", "search for forms and paths on the learned potential PET-MAD, 19 runs (239 atoms): 3 to 13,231 s each on 8 vCPUs (AMD EPYC, AMD EPYC 9755, Intel Xeon).", "r²SCAN single point, with a search for lower electronic states, in the DFT code, 23 runs (239 to 240 atoms): 27 to 35 s each on one H100.", "HSE06 stresses of the perfect crystal, for its lattice, in the DFT code (12 atoms): 42 s on 16 vCPUs (AMD EPYC).", "HSE06 single point, with a search for lower electronic states, in the DFT code, 8 runs (239 to 240 atoms): 80 to 92 s each on one H100.", "r²SCAN electronic permittivity of the perfect crystal (12 atoms): 29 s on 16 vCPUs (AMD EPYC).", "DD-PBE0 stresses of the perfect crystal, for its lattice, in the DFT code (12 atoms): 34 s on 16 vCPUs (AMD EPYC).", "DD-PBE0 single point, with a search for lower electronic states, in the DFT code, 7 runs (239 atoms): 95 to 102 s each on one H100.", "PBEsol stresses of the perfect crystal, for its lattice, in the DFT code (12 atoms): 10 s on 16 vCPUs (AMD EPYC).", "PBEsol single point, with a search for lower electronic states, in the DFT code, 8 runs (239 to 240 atoms): 16 to 24 s each on one H100.", "DD-PBE0 single point, with a search for lower electronic states, in the DFT code, 2 runs (240 atoms): 86 to 99 s each on one H200.", "r²SCAN band edges of the perfect crystal (12 atoms): 5 s on 16 vCPUs (AMD EPYC).", "HSE06 band edges of the perfect crystal (12 atoms): 14 s on 16 vCPUs (AMD EPYC).", "DD-PBE0 band edges of the perfect crystal (12 atoms): 16 s on 16 vCPUs (AMD EPYC).", "PBEsol band edges of the perfect crystal (12 atoms): 4 s on 16 vCPUs (AMD EPYC).", "HSE06 single point, with a search for lower electronic states, in the DFT code (240 atoms): 86 s on one H200.", "PBEsol single point, with a search for lower electronic states, in the DFT code (240 atoms): 21 s on one H200."]}